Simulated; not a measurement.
{"material": "amorphous Hf₃₉Al₃₂Zr₂₉ oxide", "nominal_atomic_percent": {"Al": 11.27, "Hf": 13.73, "O": 64.79, "Zr": 10.21}, "how_its_cells_were_made": "The learned potential PET-MAD-S 1.6 cooled 6 melts of about 99 atoms (starting temperature 4200 to 4500 K) at 93 to 99 K/ps, with its pressure corrected to DFT's, to 45% of their starting temperature, and then to 300 K in a few ps. VASP, in r²SCAN+rVV10 without spin, then relaxed each glass's atoms and volume at 0 K. Springs kept the hot anions from pairing. So fast a quench leaves more disorder than a real glass has, and the composition may really crystallise or unmix.", "cell": "Number 4 of 6. One cell's values scatter about the glass's.", "atoms_in_the_cell": {"Al": 10, "Hf": 14, "O": 63, "Zr": 10}, "structure": {"method": "A learned potential's quench, last relaxed in r²SCAN+rVV10 by our DFT code.", "cubic_cell_side_angstrom": 10.414, "positions_angstrom": {"Al": [[7.23, 8.08, 2.9], [7.29, 6.65, 0.37], [7.59, 3.3, 10.14], [2.57, 3.57, 9.28], [6.26, 6.69, 5.73], [7.29, 0.69, 7.88], [10.02, 7.25, 1.64], [4.36, 0.3, 2.84], [4.57, 8.38, 1.57], [9.94, 6.47, 4.32]], "Hf": [[9.48, 9.29, 9.75], [10.0, 2.25, 1.1], [0.77, 10.15, 3.04], [0.12, 6.69, 7.13], [5.04, 5.35, 8.57], [0.15, 1.97, 7.51], [5.59, 9.48, 5.4], [10.29, 4.85, 9.57], [5.47, 8.62, 8.71], [6.89, 0.35, 0.57], [2.64, 7.38, 5.01], [4.79, 2.02, 7.92], [1.71, 5.0, 2.1], [2.44, 0.25, 10.33]], "O": [[1.34, 5.98, 8.6], [9.26, 5.38, 7.97], [1.14, 9.06, 9.85], [5.53, 9.29, 0.31], [3.34, 9.88, 1.5], [6.55, 2.42, 7.0], [10.41, 8.95, 1.76], [1.24, 3.61, 0.44], [9.89, 1.55, 3.15], [6.02, 3.99, 9.75], [6.29, 6.81, 9.4], [6.71, 5.36, 4.44], [7.79, 2.56, 1.36], [9.09, 0.56, 7.94], [3.6, 2.04, 9.78], [1.05, 6.09, 5.43], [0.56, 6.45, 2.94], [9.89, 3.98, 2.3], [6.21, 7.23, 1.73], [8.15, 5.06, 0.49], [6.37, 5.32, 6.97], [3.03, 6.19, 3.28], [4.02, 7.04, 8.35], [5.26, 1.36, 1.59], [0.61, 0.15, 6.29], [3.47, 9.44, 8.91], [1.52, 0.9, 8.58], [4.54, 6.55, 5.24], [1.13, 0.97, 1.26], [6.82, 8.04, 4.59], [3.44, 7.3, 0.76], [7.42, 9.83, 2.4], [4.57, 3.62, 4.92], [5.97, 4.45, 2.1], [1.59, 3.76, 3.75], [7.39, 9.62, 9.16], [7.54, 0.08, 5.91], [9.13, 4.92, 4.64], [1.06, 3.55, 8.37], [9.41, 9.89, 4.22], [5.72, 0.73, 4.18], [3.52, 3.85, 2.3], [1.76, 8.02, 7.0], [0.65, 6.23, 0.55], [8.99, 0.52, 0.4], [3.85, 3.79, 7.82], [3.49, 1.34, 6.56], [6.21, 8.07, 6.9], [9.28, 2.99, 9.61], [3.6, 4.74, 10.15], [6.72, 1.68, 9.4], [2.86, 0.97, 3.62], [8.74, 7.68, 0.3], [4.82, 8.99, 3.25], [9.13, 2.83, 6.27], [5.57, 0.06, 7.56], [1.65, 8.79, 4.11], [9.35, 7.53, 5.59], [1.16, 2.56, 5.83], [3.71, 9.11, 5.82], [9.67, 8.36, 7.96], [8.59, 6.84, 2.82], [7.76, 2.88, 4.05]], "Zr": [[2.39, 7.43, 9.57], [7.41, 3.89, 5.91], [2.95, 2.49, 4.86], [9.32, 9.48, 6.23], [4.76, 3.28, 0.92], [7.91, 4.56, 2.69], [2.37, 9.95, 7.12], [7.82, 0.79, 3.88], [10.2, 3.19, 4.42], [4.71, 5.12, 3.66]]}}, "density": {"method": "The volume that VASP's r²SCAN+rVV10 gave after the learned potential's quench.", "known_error": "It was 4% from the measured density (root mean square) in 45 oxide glasses and dense films.", "g_per_cm3": 6.89}, "thermal_conductivity": {"method": "Calculated by the harmonic theory of Allen and Feldman, in r²SCAN+rVV10 without spin, by our plane-wave PAW DFT code. That relaxed the cell's atoms again at its volume, to 0.003 eV/Å, and found its force constants by perturbation theory, at 500 eV and Γ. They were interpolated to 4×4×4 wavevectors, with the long-ranged forces of the Born charges. A mode's diffusivity sums its couplings to the others by the heat flux, and we gave that sum's delta function a Gaussian's standard deviation of 1.3 meV, which is four spacings of the lower half of the modes. The modes have Bose–Einstein statistics, and the structure is frozen at every temperature. Anharmonicity, the long free paths of sound waves, any electrons' heat and a film's interfaces are left out.", "known_error": "It usually reads low, and it failed its check on films. For about 55 bulk oxide glasses at room temperature, it gave a median 0.8 of the measured value, and 0.65 to 1.1 for eight in ten. About a quarter of those were measured as diffusivities, which we multiplied by our own heat capacities. For 19 oxide and nitride films the median was 0.8 too, but that range was 0.5 to 1.6, and it predicted the changes between one laboratory's films no better than assuming none. In–Zn and In–Ga–Zn oxides read 0.45 to 0.75, and no oxide of Hf or Zr could be checked. Other temperatures are nearly unchecked, and the cold values can be much lower still, as Si₃N₄'s was at 100 K.", "at_300_k_w_per_m_k": 0.922, "along_x_y_and_z_at_300_k_w_per_m_k": [0.926, 0.91, 0.931], "by_temperature_w_per_m_k": {"100 K": 0.405, "150 K": 0.59, "200 K": 0.735, "250 K": 0.843, "300 K": 0.922, "400 K": 1.02, "500 K": 1.08, "600 K": 1.11}}, "dielectric_response": {"method": "Perturbation theory in r²SCAN+rVV10 by our DFT code, on a shifted 2×2×2 mesh, with the ions' part from the harmonic modes at Γ. One soft mode can dominate that part in a cell.", "known_error": "These weren't themselves checked against measurements. In 356 oxide cells both constants were a median 2% above those of a method in VASP, whose static constant erred by about 25% against measured oxides. That one was 1.6 to 1.8 times too high for five of nine films with much La or Zr, and only 0.4 to 0.6 of the four highest measured constants, those of Nb₂O₅, SrTa₂O₆, LaLuO₃ and a bismuth borate.", "electronic_dielectric_constant": 4.17, "static_dielectric_constant": 20.4, "mean_born_charges_e": {"Al": 3.06, "Hf": 5.0, "O": -2.37, "Zr": 4.87}}, "run_times": ["r²SCAN+rVV10 relaxation, perturbation theory with a field and Allen–Feldman sums in our DFT code (97 atoms): 461 s on 16 vCPUs (AMD EPYC)."]}